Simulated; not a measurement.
{"formula": "Ti4C3P", "space_group": "P6_3/mmc", "property": "electric field gradients and quadrupole couplings", "method": {"name": "r²SCAN", "program": "dft", "known_error": "In our tests on 74 crystals, 83 quadrupole couplings of various elements lay typically 10% from the measured ones, and within 25% four times in five, though small ones can be far off."}, "notes": ["The gradients are for atoms at rest. Vzz is the tensor's principal value of largest size. A coupling is the size of eQVzz/h, for the isotope's tabulated quadrupole moment Q (Stone, IAEA, INDC(NDS)-0833, 2021). A site's number counts its element's sites in the structure's order."], "caution": "Some of these results are doubtful; see the notes after them.", "values": {"sites": {"Ti1": {"Vzz_1e21_V_per_m2": 0.51, "asymmetry": 0.0, "Vzz_axis": "along c", "isotope": "49Ti", "quadrupole_coupling_size_MHz": 3.03, "highest_NQR_line_MHz": 0.648}, "Ti2": {"Vzz_1e21_V_per_m2": -0.01}, "C1": {"Vzz_1e21_V_per_m2": 0.41, "asymmetry": 0.0}, "C2": {"Vzz_1e21_V_per_m2": 0.37, "asymmetry": 0.0}, "P": {"Vzz_1e21_V_per_m2": -3.59, "asymmetry": 0.0}}}, "structure": {"cell": {"a": 3.132, "c": 21.348}, "sites": [["Ti", "4e", 0, 0, 0.1687], ["Ti", "4f", "1/3", "2/3", 0.0562], ["C", "2a", 0, 0, 0], ["C", "4f", "1/3", "2/3", 0.6174], ["P", "2c", "1/3", "2/3", 0.25]], "relaxed_in": "r²SCAN", "starting_structure": "a calculated one from the Open Quantum Materials Database"}, "ground_state": {"method": "r²SCAN", "program": "dft", "energy_above_hull_meV_per_atom": 2, "magnetic_order": "none"}, "notes_on_the_results": {"notes": ["At C1, C2 and P, a coarser mesh of k-points may change the gradient by up to a quarter, or by 0.04 × 10²¹ V/m² where it is small.", "At Ti2 the asymmetry comes out as 0.00, with Vzz along c, and 49Ti's coupling and highest NQR line as 0.061 and 0.013 MHz. Only Vzz is given as a value, and it shows only that the gradient is near zero, since in a metal so small a one may be mostly the k-mesh's noise."]}, "run_times": {"this_property": ["r²SCAN single point with electric field gradients (16 atoms, 1,200 k-points): 5 s on 16 vCPUs (AMD EPYC).", "r²SCAN single point with electric field gradients (16 atoms, 768 k-points): 15 s on 4 vCPUs (AMD EPYC).", "Together these used 2.3 vCPU-minutes."]}}